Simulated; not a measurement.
{"molecule": "Sn(iPr)(NMe2)3", "what": "The cross section and rate for the ionisation of tris(dimethylamido)(isopropyl)tin by electrons, with its polarisability, in the gas", "formula": "C9H25N3Sn", "ligands": {"iPr": "isopropyl", "NMe2": "dimethylamido"}, "about": "Each species is calculated as one molecule in vacuum, in its lowest form found. Molecules are chosen to fill series, and some have never been made.", "series": ["The ions of Sn(NMe2)3X, in the gas", "The ions of Sn(iPr)X3, in the gas", "The ions of Sn(iPr)(NMe2)ₙ, in the gas"], "method": {"structure": "The lowest form found of the neutral, a singlet, from starts that the learned potential OrbMol-v2 proposed. It was relaxed in ωB97X-D3(BJ), in PySCF.", "cross_section": "The binary-encounter-Bethe (BEB) model of Kim and Rudd (Phys. Rev. A 50, 3954), a formula with no fitted constant, on the binding and kinetic energies of Hartree–Fock orbitals from PySCF 2.15.1. Those are in def2-TZVP. The level with the largest share (98%) of the orbital that ωB97X-D3(BJ)'s ion lacks is moved to ωB97M-V's vertical ionisation energy, as is any that lies above that, and the others keep Hartree–Fock's energies, which are often too deep. The rates depend strongly on those levels, so they're rougher than the peak. It's the total over all the ions that a collision gives, but leaves out excitation followed by autoionisation. Orbitals of like energies are listed together. Atoms beyond Ne have that basis uncontracted, and SBKJC core potentials, after Huo and Kim (Chem. Phys. Lett. 319, 576). Ionisation from those cores is left out.", "on_G₀W₀'s_levels": "The same sum, on ωB97X-D3(BJ)'s orbitals in that basis, with their binding energies from PySCF's G₀W₀ (density-fitted, by analytic continuation), and with no level moved. Each estimates a band of the photoelectron spectrum, without spin–orbit coupling, though beyond about 20 eV a real band often breaks up into satellites. Levels that DFT puts deeper than 40 eV only keep DFT's energies, and are marked so. A level's make-up is Löwdin's, in the free atoms' orbitals.", "dipole_and_polarisability": "ωB97M-V without its VV10 term, in PySCF, with all electrons in x2c-TZVPPall and diffuse functions. The polarisability is the electronic part alone, from the dipole in small static fields."}, "checks_against_measurements": ["On 13 measured peak cross sections of main-group molecules (etchants, CO2 and halides of Si, Ga, Ge and Sn), BEB on Hartree–Fock's levels is off by a mean of 1.54 Å² (20.6%), and it misses the limits that were set beforehand (20% in values, 50% in their differences, and 85% of those with the right sign). Its mean signed error is -9.8%, and its largest is 3.71 Å². Its differences between related molecules are 38% off, and 10 of the 11 that are clearly not zero have the right sign. On those 13, BEB on G₀W₀'s levels is off by 22.7%, and misses the limits too. On 7 more (alcohols, oxides of nitrogen and C2H2), which are too few to judge, the two are off by 12.5% and 20.6%, or 16.1% and 19.5% with a rough value for SiMe4.", "The rates, and the cross sections away from the peak, aren't checked.", "On 240 measured photoelectron bands up to 20 eV, of 50 small closed-shell molecules with no metal (matched in order), G₀W₀ is off by a mean of 0.24 eV (1.6%) and at most 1.0 eV, which passes the limit of 3% that was set beforehand. On 58 measured first bands of closed shells, many with heavy atoms, G₀W₀ is off by a mean of 0.15 eV (1.3%) and at most 0.5 eV, which passes the limit of 3% that was set beforehand. Radicals' aren't checked.", "On 16 measured polarisabilities (of hydrides, halides, three metallocenes and OsO4), ωB97M-V is off by a mean of 0.31 Å³ (3.6%), which passes the limit of 6% that was set beforehand, as do its trends. It had no case like this one, so this counts as unchecked."], "vertical_ionisation_energy_eV": {"ωB97M-V": 7.47, "PBE0-D3(BJ)": 7.02, "r²SCAN-D4": 6.78, "B2GP-PLYP-D3(BJ)": 7.24}, "Hartree–Fock_orbitals_[binding_eV,kinetic_eV,electrons]": [[8.9, 41.6, 4, "moved to the ionisation energy"], [9.8, 39.4, 2], [10.6, 31.9, 2], [11.9, 38.3, 2], [12.2, 37.2, 2], [13.2, 30.0, 2], [13.2, 33.4, 2], [13.6, 33.6, 6], [14.2, 27.7, 6], [14.6, 26.6, 4], [15.2, 28.7, 2], [15.9, 33.5, 6], [16.0, 27.4, 2], [16.5, 26.5, 6], [17.0, 25.6, 6], [18.4, 26.7, 2], [21.5, 33.2, 2], [22.1, 38.6, 4], [22.8, 34.2, 2], [25.5, 36.2, 8], [28.7, 34.1, 2], [31.8, 45.9, 6], [305.7, 436.0, 18], [422.4, 601.9, 6]], "BEB_cross_section_Å²": {"8 eV": 0.231, "10 eV": 1.17, "12 eV": 2.4, "15 eV": 5.18, "20 eV": 12.6, "30 eV": 23.9, "50 eV": 33.4, "70 eV": 35.5, "100 eV": 34.5, "200 eV": 27.2, "500 eV": 15.9, "1000 eV": 9.61}, "its_peak": {"eV": 74, "Å²": 35.5}, "BEB_rate_coefficient_for_Maxwellian_electrons_m³_per_s": {"kT = 2 eV": {"value": 1.5e-15, "with_the_methods'_highest_and_lowest_ionisation_energies": [1.5e-15, 2.2e-15]}, "kT = 3 eV": {"value": 8.8e-15, "with_the_methods'_highest_and_lowest_ionisation_energies": [8.8e-15, 1.1e-14]}, "kT = 5 eV": {"value": 4.9e-14, "with_the_methods'_highest_and_lowest_ionisation_energies": [4.9e-14, 5.6e-14]}, "kT = 10 eV": {"value": 2.4e-13, "with_the_methods'_highest_and_lowest_ionisation_energies": [2.4e-13, 2.6e-13]}}, "on_G₀W₀'s_levels": {"G₀W₀_levels_[binding_eV,kinetic_eV,electrons,make-up]": [[7.8, 43.1, 4, "72% N 2p"], [8.6, 40.2, 2, "66% N 2p"], [9.9, 32.7, 2, "45% C 2p"], [10.9, 39.2, 2, "46% N 2p, 21% C 2p"], [11.3, 38.1, 2, "42% N 2p, 24% C 2p"], [12.3, 30.6, 2, "58% C 2p, 39% H 1s"], [12.3, 33.9, 2, "71% C 2p, 26% H 1s"], [12.8, 34.0, 6, "54% C 2p, 33% H 1s"], [13.3, 28.2, 4, "50% C 2p, 34% H 1s"], [13.6, 27.9, 4, "59% C 2p, 38% H 1s"], [14.0, 28.3, 4, "64% C 2p, 32% H 1s"], [14.6, 34.9, 4, "50% C 2p, 26% N 2p"], [14.9, 34.0, 2, "49% C 2p, 26% N 2p"], [15.0, 27.2, 6, "55% C 2p, 27% H 1s"], [15.5, 26.7, 6, "52% C 2p, 23% H 1s"], [15.8, 24.6, 2, "59% C 2p, 23% H 1s"], [16.8, 27.9, 2, "39% C 2p, 26% N 2p"], [19.2, 34.3, 2, "32% H 1s, 32% C 2s"], [19.6, 39.8, 4, "32% H 1s, 22% C 2p"], [20.2, 33.4, 2, "25% H 1s, 23% C 2s"], [22.5, 37.3, 8, "48% C 2s, 32% H 1s"], [24.8, 34.9, 2, "63% C 2s, 23% H 1s"], [27.0, 46.5, 6, "43% N 2s, 26% C 2s"], [279.8, 435.5, 18, "99% C 1s", "DFT's"], [391.3, 601.4, 6, "100% N 1s", "DFT's"]], "BEB_cross_section_Å²": {"8 eV": 0.0675, "10 eV": 1.1, "12 eV": 2.6, "15 eV": 6.37, "20 eV": 15.3, "30 eV": 28.0, "50 eV": 37.9, "70 eV": 39.8, "100 eV": 38.3, "200 eV": 30.0, "500 eV": 17.4, "1000 eV": 10.5}, "its_peak": {"eV": 71, "Å²": 39.8}, "BEB_rate_coefficient_for_Maxwellian_electrons_m³_per_s": {"kT = 2 eV": 1.5e-15, "kT = 3 eV": 1e-14, "kT = 5 eV": 5.8e-14, "kT = 10 eV": 2.9e-13}, "agreement": "Its first level, at 7.74 eV, is 4% above ωB97M-V's vertical ionisation energy. Its peak is 12% above that on Hartree–Fock's levels, and its rate at kT = 3 eV is 14% above theirs."}, "in_ωB97M-V": {"dipole_moment_D": 1.17, "mean_polarisability_Å³": 26.4}, "atoms_in_ωB97X-D3(BJ)_Å": "Sn 0.000 0.000 0.000; C -2.240 1.312 -1.524; C -1.770 -0.107 -1.189; C -1.484 -0.932 -2.448; H -1.473 1.859 -2.098; H -3.157 1.291 -2.140; H -2.454 1.903 -0.619; H -2.547 -0.614 -0.592; H -0.689 -0.466 -3.054; H -2.382 -1.006 -3.086; H -1.154 -1.955 -2.207; C 2.336 0.184 -1.876; N 1.591 0.884 -0.851; C 1.617 2.324 -0.998; H 1.983 0.418 -2.903; H 3.411 0.450 -1.834; H 2.256 -0.905 -1.731; H 1.227 2.665 -1.981; H 1.010 2.799 -0.211; H 2.650 2.712 -0.906; C 0.792 1.429 2.501; N -0.327 1.163 1.619; C -1.583 1.030 2.326; H 0.930 0.646 3.277; H 0.653 2.392 3.031; H 1.726 1.499 1.922; H -2.405 0.821 1.622; H -1.838 1.968 2.856; H -1.576 0.219 3.085; C 1.939 -1.987 1.102; N 0.689 -1.861 0.377; C -0.263 -2.899 0.710; H 2.445 -2.938 0.848; H 1.805 -1.971 2.205; H 2.619 -1.164 0.833; H -1.200 -2.763 0.145; H 0.135 -3.898 0.447; H -0.523 -2.927 1.790", "run_times": ["ωB97X-D3(BJ) relaxations of a neutral species, with its vibrations, and its single points in four functionals and with spin–orbit coupling, and its ions at that structure, its Hartree–Fock orbitals and its dipole in small fields, in PySCF (38 atoms): 3,781 s on 16 vCPUs (AMD EPYC).", "ωB97X-D3(BJ) single points of a neutral and its cation, with the neutral's Hartree–Fock orbitals and G0W0 levels, in PySCF (38 atoms): 715 s on 32 vCPUs (Intel Xeon)."]}